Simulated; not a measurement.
{"formula": "Ni9AlSn2", "space_group": "P4/mmm", "property": "relaxed structure and formation energy", "method": {"name": "r²SCAN", "program": "dft", "known_error": "On magnetic metals in our tests, it missed measured formation enthalpies by 0.08 eV per atom and volumes by 2% on average. Its competing phases and elements may have used any of our builds. Put on one zero, their energies agreed within 0.13 meV per atom in nine of ten, but about one magnetic run in fifty ended in another state."}, "notes": ["A learned potential took the relaxation's first steps, and DFT finished it. No distortion of lower symmetry was looked for, except any that an order of spins or orbitals brings, so the crystal may be unstable against one.", "The values with spin–orbit coupling rest on a further run, with no atom moved and the spins started along c. All the others leave it out.", "The hull is built from a list of measured and predicted phases of these elements, in the same method. Most of those were relaxed by a learned potential and then loosely by DFT, which in a few left the potential's cell as it was.", "In our tests the cohesive energies of 22 transition metals missed by 0.4 eV per atom on average, and a compound carries its elements' errors in proportion.", "The states at the Fermi level are averaged over about 0.1 eV.", "A label such as Ni1 counts that element's sites, in the structure's order.", "The formation energy is relative to ferromagnetic fcc Ni, fcc Al and grey Sn.", "Our list of phases has no other structure of this formula, so none was compared.", "r²SCAN puts grey tin, the reference for Sn, about 0.1 eV per atom too far below white tin, the metal (against the real difference in Mehl et al., arXiv:2010.07168). So a metal's formation energy can be about 0.1 eV too high for each Sn atom, as our fit to measured intermetallics also finds, with a wide scatter. That changes its energy above the hull only where elemental Sn is a competing phase."], "caution": "Some of these results are doubtful; see the notes after them.", "structure": {"cell": {"a": 3.648, "c": 10.846}, "sites": [["Ni", "1a", 0, 0, 0], ["Ni", "2e", 0, 0.5, 0.5], ["Ni", "2g", 0, 0, 0.3289], ["Ni", "4i", 0, 0.5, 0.1546], ["Al", "1c", 0.5, 0.5, 0], ["Sn", "2h", 0.5, 0.5, 0.3276]], "relaxed_in": "r²SCAN", "before_relaxation": {"source": "a calculated one from the Alexandria database", "space_group": "P4/mmm", "cell": {"a": 3.695, "c": 10.942}, "sites": [["Ni", "1a", 0, 0, 0], ["Ni", "2e", 0, 0.5, 0.5], ["Ni", "2g", 0, 0, 0.329], ["Ni", "4i", 0, 0.5, 0.1547], ["Al", "1c", 0.5, 0.5, 0], ["Sn", "2h", 0.5, 0.5, 0.327]]}}, "values": {"formation_energy_eV_per_atom": -0.22, "energy_above_hull_meV_per_atom": 11, "cohesive_energy_eV_per_atom": 4.55, "band_gap_eV": 0.0, "states_at_fermi_level_per_eV_per_atom": 0.5, "unenhanced_sommerfeld_coefficient_mJ_per_K2_per_mol_of_atoms": 1.17, "density_g_per_cm3": 9.12, "volume_Å3_per_atom": 12.03, "magnetic_order": "antiferromagnetic", "kind_of_order_is_decided_in_this_method": false, "net_moment_μB_per_formula_unit": 0.0, "formation_energy_with_spin_orbit_eV_per_atom": -0.219, "band_gap_with_spin_orbit_eV": 0.0, "states_at_fermi_level_with_spin_orbit_per_eV_per_atom": 0.49, "dimensions_of_bonding": 3, "is_polar": false, "nearest_neighbours_Å": {"Ni–Al": 2.48, "Ni–Ni": 2.48, "Ni–Sn": 2.58}, "neighbours": {"Ni1": "8 Ni at 2.48 Å and 4 Al at 2.58 Å [cuboctahedron]", "Ni2": "8 Ni (4 at 2.58 and 4 at 2.60 Å) and 4 Sn at 2.61 Å [cuboctahedron]", "Ni3": "4 Sn at 2.58 Å and 8 Ni (4 at 2.60 and 4 at 2.63 Å) [cuboctahedron]", "Ni4": "8 Ni (2 at 2.48, 4 at 2.58 and 2 at 2.63 Å), 2 Al at 2.48 Å and 2 Sn at 2.62 Å [cuboctahedron]", "Al": "12 Ni (8 at 2.48 and 4 at 2.58 Å) [cuboctahedron]", "Sn": "12 Ni (4 at 2.58, 4 at 2.61 and 4 at 2.62 Å) [cuboctahedron]"}, "shortest_distances_of_other_pairs_Å": {"Al–Sn": 3.55, "Al–Al": 3.65, "Sn–Sn": 3.65}, "lowest_mixture_of_other_formulas": [{"formula": "Ni3Sn2", "space_group": "Pnma", "share_of_atoms": 0.417, "formation_energy_eV_per_atom": -0.215, "structure_is_from": "the Materials Project"}, {"formula": "Ni3Al", "space_group": "Pm-3m", "share_of_atoms": 0.333, "formation_energy_eV_per_atom": -0.424, "structure_is_from": "the Materials Project"}, {"formula": "Ni", "share_of_atoms": 0.25}], "energy_above_that_mixture_meV_per_atom": 11}, "notes_on_the_results": {"notes": ["The relaxed crystal is itself among the listed phases, one from Alexandria.", "The magnetic order is undecided, since the lowest states are too close to rank with confidence. DFT often gives a metal weak moments that the real one lacks, so this one's may not be real."]}, "run_times": {"relaxation_and_ground_state": ["The learned potential PET-OMat, first guess at the structure, which DFT may not use (12 atoms): 13 s on 4 vCPUs (AMD EPYC).", "r²SCAN single point, 9 runs (12 atoms): from 11 s (256 k-points, light settings) to 53 s (256 k-points, spin-polarised, light settings) on 4 vCPUs (AMD EPYC), summing to 4.1 min.", "r²SCAN single point, 8 runs (spin-polarised): from 14 s to 73 s (both of those: 24 atoms, 128 k-points, light settings) on 16 vCPUs (AMD EPYC), summing to 4.6 min.", "r²SCAN relaxation (12 atoms, 256 k-points, spin-polarised, 5 steps): 16 s on 16 vCPUs (AMD EPYC).", "r²SCAN single point, 2 runs (24 atoms, 128 k-points, spin-polarised, light settings): 73 to 88 s each on 16 vCPUs (AMD EPYC).", "r²SCAN single point with band energies (24 atoms, 392 k-points, bands at 96 k-points, spin-polarised): 45 s on 16 vCPUs (AMD EPYC).", "r²SCAN single point with density of states (24 atoms, 98 k-points, 784-point k-mesh for the density of states, spin-polarised): 38 s on 16 vCPUs (AMD EPYC).", "r²SCAN+SOC single point with density of states (24 atoms, 98 k-points, 784-point k-mesh for the density of states): 2.2 min on 16 vCPUs (AMD EPYC).", "Together these used 3.3 vCPU-hours."]}}